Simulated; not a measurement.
{"formula": "KTl2SbBr6", "space_group": "R3", "property": "Mössbauer parameters", "of": {"nucleus": "121Sb"}, "method": {"name": "r²SCAN+rVV10", "program": "dft", "known_error": "In our tests its isomer shifts missed 16 measured ones by 0.5 mm/s on average, and its quadrupole couplings missed 83 measured ones of various elements, three of them Sb's, by 10% in the median."}, "notes": ["The parameters are for atoms at rest. Velocities are for the γ ray of 37.13 keV. The coupling is eQVzz, for the ground level's tabulated quadrupole moment Q of −543 mb (Stone, IAEA, INDC(NDS)-0833, 2021).", "The isomer shift is against InSb, from the density at the nucleus by a straight line that is fitted to the measured shifts of 16 sites. In our tests that line put InSb itself at +0.47 mm/s, and not at zero. How well it ranks similar crystals hasn't been tested.", "Spin–orbit coupling is left out, which can move the gradients at and beside Tl and Sb. In our tests it moved some heavy elements' by next to nothing, and Bi's in Bi₂Se₃ by over half.", "The remaining notes are on the crystal's structure and ground state.", "Without spin–orbit coupling, the gap in r²SCAN+rVV10 of a halide of Tl or Pb is typically about 10% too narrow.", "With spin–orbit coupling a gap in r²SCAN+rVV10 is usually too narrow, so it needn't be nearer the real one than the gap without."], "caution": "The crystal's structure or ground state is in some doubt; see the notes after the results.", "values": {"sites": {"Sb": {"isomer_shift_mm_per_s": -9.82, "quadrupole_coupling_mm_per_s": 0.07, "Vzz_1e21_V_per_m2": -0.17, "asymmetry": 0, "Vzz_axis": "along c"}}}, "structure": {"cell": {"a": 8.205, "c": 18.648}, "sites": [["K", "3a", 0, 0, 0], ["Tl", "3a", 0, 0, 0.224], ["Tl", "3a", 0, 0, 0.7414], ["Sb", "3a", 0, 0, 0.5139], ["Br", "9b", 0.0226, 0.7445, 0.6058], ["Br", "9b", 0.0713, 0.3459, 0.1019]], "relaxed_in": "r²SCAN+rVV10", "starting_structure": "a calculated one from the Alexandria database"}, "ground_state": {"method": "r²SCAN+rVV10", "program": "dft", "energy_above_hull_meV_per_atom": 51, "magnetic_order": "none"}, "notes_on_the_results": {"notes": ["By Löwdin's projections, Sb's valence shell holds 1.97 s and 2.08 p electrons, of which the p orbital along the axis of Vzz holds 0.69 electrons, and the two across it 0.69 each on average. These counts move charge from anions to cations, so they compare only between sites with like neighbours, and to about 0.03 electron. In our tests an imbalance of under 0.2 electron followed the gradient poorly. In a few test crystals an s electron was worth about −19 mm/s of shift, and a p electron +1.", "The remaining notes are on the crystal's structure and ground state.", "The crystal's relaxation moved far from the starting structure."]}, "run_times": {"this_property": ["r²SCAN+rVV10 single point with electric field gradients (10 atoms, 5×5×5 k-mesh): 15 s on 4 vCPUs (AMD EPYC).", "r²SCAN+rVV10 single point (10 atoms, 5×5×5 k-mesh): 46 s on 4 vCPUs (Intel Xeon).", "Together these used 4.1 vCPU-minutes."]}}